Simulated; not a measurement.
{"formula": "PdCrO2", "space_group": "R-3m", "property": "relaxed structure and ground state", "method": {"name": "HSEsol", "program": "dft", "in_general": "The crystal is relaxed with density functional theory in a plane-wave PAW code, using HSEsol, a hybrid of PBEsol with a quarter of exact exchange at short range, with spin. DFT starts from a learned potential's guess (PET-MAD or PET-OMat) where that lies near the starting structure, and from the starting structure too where the guess goes far. A few collinear magnetic orders are tried wherever a moment survives, and the relaxation keeps the starting symmetry unless such an order lowers it. All this is at 0 K, for perfectly ordered crystals, without zero-point energy, spin–orbit coupling, a Hubbard U or long-range dispersion forces. Here r²SCAN relaxes each crystal first and searches its magnetic orders. HSEsol then relaxes it again on a coarser k-mesh, and its energy is corrected to the usual mesh by the change that r²SCAN shows between the two. In HSE06, where we tested it, that leaves an error of about 2 meV per atom in an insulator, and up to 20 in a metal. Where both functionals give a crystal no moments and a gap of over 0.15 eV, and r²SCAN shows that the coarser mesh displaces its structure, that is corrected in the same way.", "caveats": ["HSEsol keeps HSE06's screening length, which HSE06's authors chose partly by its agreement with 13 solids' measured band gaps."]}, "notes": ["HSEsol began from r²SCAN's result, and ran on a coarser k-mesh. Its energy is corrected to the usual mesh by the change that r²SCAN shows between the two, which in a metal leaves it uncertain by 5 to 20 meV per atom."], "caution": "Some of these results are doubtful; see the notes after them.", "structure": {"cell": {"a": 2.901, "c": 17.85}, "sites": [["Pd", "3a", 0, 0, 0], ["Cr", "3b", 0, 0, 0.5], ["O", "6c", 0, 0, 0.1105]], "relaxed_in": "HSEsol", "starting_structure": "a calculated one from the Materials Project", "before_relaxation": {"space_group": "R-3m", "cell": {"a": 2.944, "c": 18.058}, "sites": [["Pd", "3a", 0, 0, 0], ["Cr", "3b", 0, 0, 0.5], ["O", "6c", 0, 0, 0.1113]]}}, "values": {"volume_Å3_per_atom": 10.84, "density_g_per_cm3": 7.29, "formation_energy_eV_per_atom": -1.707, "band_gap_eV": 0.0, "magnetic_order": "antiferromagnetic", "net_spin_moment_μB_per_formula_unit": 0.0, "largest_atomic_spin_moment_μB": 2.39}, "notes_on_the_results": {"notes": ["Relaxed PdCrO₂: space group R-3m, 4 atoms in the primitive cell, 10.84 Å³ per atom, 7.29 g/cm³", "Neighbours: Pd has 2 O at 1.97 Å (180° apart) and 6 Pd at 2.90 Å. Cr has 6 O at 1.95 Å [CrO₆ octahedron, angles 84 to 96°]. O has 3 Cr at 1.95 Å and 1 Pd at 1.97 Å. The shortest Cr–Cr distance is 2.90 Å and Pd–Cr 3.41 Å.", "Formation energy: −1.707 eV per atom, from fcc Pd (space group Fm-3m, ferromagnetic in the lowest state that our search found in HSEsol, unlike the real metal), antiferromagnetic bcc Cr (space group Im-3m) and O₂ molecules.", "Magnetism: undecided, since HSEsol can't rank its best parallel and opposed orders. The results here are for the one that is antiferromagnetic, with no net moment. Spins are opposed in 2/3 of the Cr–Cr pairs at 2.90 Å. The spins form (110) layers 1.5 Å apart, two up and two down. The moments within atomic spheres, whose radii are about 0.4 of each atom's shortest bond and so grow with it, are Cr ±2.39 μB. r²SCAN searched the magnetic orders from 11 collinear starts, and its best with opposed spins was then relaxed in HSEsol, as were parallel spins. In HSEsol it lies 29 meV per Cr below them, give or take 80 on these k-meshes, which is too little to rank them. The order that can't be ranked against this one has a net moment. In r²SCAN itself, the best order with opposed spins lies 38 meV per Cr below parallel spins.", "This order strains the crystal by up to 0.4% and shifts atoms by up to 0.02 Å, which is averaged out in the structure above.", "r²SCAN had relaxed the crystal to 11.16 Å³ per atom.", "Band gap (HSEsol): none, so it is a metal. The run keeps the crystal's symmetry, so it would miss a gap that needs orbitals or charges to order."]}, "run_times": {"this_calculation": ["r²SCAN single point, 16 runs: from 3 s (4 atoms, 400 k-points, light settings) to 45 s (16 atoms, 400 k-points, spin-polarised, light settings) on 4 vCPUs, summing to 3.4 min.", "r²SCAN single point, 2 runs (16 atoms, 1,568 k-points, spin-polarised): 4 to 5 s each on one H100 GPU.", "r²SCAN single point, 3 runs (spin-polarised): from 7 s (16 atoms, 200 k-points) to 24 s (4 atoms, 6,125 k-points) on 16 vCPUs, summing to 44 s.", "r²SCAN relaxation, 5 runs (spin-polarised): from 11 s (4 atoms, 1,024 k-points, 6 steps) to 82 s (4 atoms, 6,125 k-points, 6 steps) on 4 vCPUs, summing to 3.6 min.", "r²SCAN relaxation (16 atoms, 1,568 k-points, spin-polarised, 5 steps): 1.7 min on 16 vCPUs (Intel Xeon).", "r²SCAN+U single point, 11 runs (spin-polarised): from 4 s (4 atoms, 256 k-points) to 10 s (8 atoms, 200 k-points, light settings) on 4 vCPUs (AMD EPYC), summing to 74 s.", "r²SCAN+U single point, 9 runs (spin-polarised): from 5 s (16 atoms, 128 k-points, light settings) to 82 s (16 atoms, 1,568 k-points) on 16 vCPUs (AMD EPYC), summing to 3.5 min.", "r²SCAN+U search for the lowest filling of the orbitals, 2 runs (spin-polarised, light settings): 3 s (4 atoms, 50 k-points) and 9 s (16 atoms, 18 k-points) on 4 vCPUs (AMD EPYC).", "r²SCAN+U single point (4 atoms, 400 k-points, light settings): 2 s on 4 vCPUs (AMD EPYC).", "HSEsol single point, 2 runs (16 atoms, 200 k-points, spin-polarised): 7.1 to 16 min each on 32 vCPUs (AMD EPYC).", "HSEsol single point, 2 runs (4 atoms, 800 k-points, spin-polarised): 52 to 71 s each on 16 vCPUs (AMD EPYC).", "PBEsol+U single point, 12 runs (spin-polarised): from 3 s (4 atoms, 50 k-points) to 14 s (16 atoms, 20 k-points) on 4 vCPUs, summing to 70 s.", "PBEsol+U search for the lowest filling of the orbitals, 2 runs (spin-polarised, light settings): 1 s (4 atoms, 50 k-points) and 76 s (16 atoms, 20 k-points) on 4 vCPUs (AMD EPYC).", "HSEsol relaxation (16 atoms, 200 k-points, spin-polarised, 5 steps): 24 min on 32 vCPUs (Intel Xeon).", "HSEsol relaxation (4 atoms, 800 k-points, spin-polarised, 5 steps): 6.1 min on 16 vCPUs (AMD EPYC).", "Together these used 29 vCPU-hours and 10 s of an H100."]}}